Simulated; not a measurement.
{"formula": "MgCuAg2", "space_group": "Fm-3m", "property": "optical response and colour of a metal", "method": {"name": "r²SCAN", "program": "dft", "known_error": "In our tests on 21 metals, its reflectance near 633 nm missed the measured one by 4 percentage points in the median, but by 19 to 28 in copper, TiN and AuAl₂, and in an earlier test by 38 in VN."}, "notes": ["The spectrum is that of independent particles, without local fields or spin–orbit coupling. The free electrons' damping isn't calculated, but taken as 0.1 eV. The transitions between bands are smeared by 0.1 eV, and their lifetimes, which would smooth peaks and dips, are left out.", "A reflectance is a flat surface's at normal incidence, and the colour is that of its mirror reflection in daylight. They and ε are means over polarisations. The film is free-standing and has that mean ε, and the sunlight is AM1.5G. The sphere is far smaller than the wavelength, and a value for a range is a mean over photon energy. The dip is the lowest clear local minimum from 390 to 750 nm, and its place is only rough.", "r²SCAN puts the filled d bands of Cu and Ag too high, so any transitions from them begin too low, in a true metal by some tenths of an eV.", "The lowest plasmon is taken as the first energy at which ε₁ rises through zero with an ε₂ under 2, or under 5 if that zero is sharp. The strongest peak of energy loss can lie far higher."], "structure": {"cell": {"a": 6.336}, "sites": [["Mg", "4a", 0, 0, 0], ["Cu", "4b", 0.5, 0.5, 0.5], ["Ag", "8c", 0.25, 0.25, 0.25]], "relaxed_in": "r²SCAN", "starting_structure": "a calculated one from the Alexandria database"}, "values": {"unscreened_plasma_energy_of_free_electrons_eV": 8.97, "lowest_plasmon_eV": 7.81, "interband_onset_eV": null, "reflectance_percent": {"450 nm": 50, "550 nm": 93, "633 nm": 96, "650 nm": 96}, "permittivity_at_633_nm": {"ε1": -17, "ε2": 1.5}, "dip_in_reflectance": {"wavelength_nm": 410, "reflectance_percent": 38}, "interband_ε2": {"0.5 eV": 36, "0.75 eV": 7.3, "1 eV": 2.8, "1.25 eV": 1.4, "1.5 eV": 0.8, "2 eV": 0.38, "3 eV": 5.4, "5 eV": 3.3}, "plasmonic_quality_−ε1/ε2_at_633_nm": 11, "colour_CIELAB": {"L*": 96, "a*": -7, "b*": 30, "C*": 31}, "sunlight_absorbed_by_an_opaque_piece_percent": 12, "daylight_through_a_10_nm_film_percent": 61, "absorption_of_a_small_sphere_in_water_um2_per_um3": {"400 to 700 nm": 36, "700 to 1350 nm": 0.45}, "mean_interband_ε2_from_800_to_2500_nm": 6.0}, "ground_state": {"method": "r²SCAN", "program": "dft", "energy_above_hull_meV_per_atom": 79, "magnetic_order": "none"}, "notes_on_the_results": {"notes": ["With the transitions between bands, the lowest plasmon lies at 7.81 eV, where the mean ε₁ rises through zero and ε₂, with the free electrons' part, is 1.6.", "Up to 8 eV, the mean ε₂ of the transitions between bands has local peaks of 9.4 at 3.3 eV and 4.2 at 4.6 eV. It is already over 1 at 0.3 eV, the lowest energy that is looked at, so no onset is given. But it falls under 1 higher up. Counting only energies below 5 eV, it stays there longest from 1.40 eV, and that stretch ends at 2.36 eV. A clear window, in which it stays under 1 just above the plasmon, is looked for only where the plasmon lies under 5 eV.", "Between 0.5 and 5 eV, a small sphere of it in water absorbs with its most prominent peak at 2.63 eV, where its cross-section for each volume is 87 μm² per μm³ and ε is −4.2 + 3.1i. By 5 eV that cross-section has risen further, to 120. The sphere's plasmon needs ε₁ near −3.5 and a small ε₂."]}, "run_times": {"this_property": ["r²SCAN single point with independent-particle optics (4 atoms, 1,024 k-points, 55 bands, k·p interpolation between the k-points): 34 s on 4 vCPUs (Intel Xeon)."]}}